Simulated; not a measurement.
{"formula": "TiNb3N4", "space_group": "Pm-3m", "property": "dilute substitutional solute", "of": {"solute": "Cu"}, "method": {"name": "r²SCAN supercell, relaxed in a fixed cell and corrected for its strain", "program": "dft", "known_error": "In pure non-magnetic metals, plain r²SCAN missed 22 measured heats of solution by 0.13 eV on average and up to 0.5, 32 changes of volume by 0.6 Å³ and up to 3.8, with transition metals' the worst, and 18 bindings with a vacancy by 0.07 eV and up to 0.2, and all three heats at saturation were 0.3 to 0.7 eV too high; no compound was checked."}, "notes": ["One atom of Cu took the place of one of Nb or Ti or N in a supercell of 72 atoms that repeats every 9.8 Å, and the atoms were relaxed in the fixed cell. Each of four unlike sites was calculated.", "No site between the atoms was calculated. Each relaxation kept its starting symmetry, so a lower form with less would have been missed. Zero-point motion and the entropy of vibrations are left out.", "An element's sites are numbered in the order in which the structure lists them."], "values": {"heat_of_solution_from_its_element_eV": null, "heat_of_solution_at_saturation_eV": null, "change_of_volume_Å3_per_solute_atom": null}, "structure": {"cell": {"a": 4.373}, "sites": [["Ti", "1a", 0, 0, 0], ["Nb", "3c", 0, 0.5, 0.5], ["N", "1b", 0.5, 0.5, 0.5], ["N", "3d", 0.5, 0, 0]], "relaxed_in": "r²SCAN", "starting_structure": "an ordered model of a disordered alloy, made by putting other elements into a structure from the Materials Project or the Crystallography Open Database and relaxing it with the learned potential PET-OMat"}, "ground_state": {"method": "r²SCAN", "program": "dft", "energy_above_hull_meV_per_atom": 178, "magnetic_order": "none"}, "notes_on_the_results": {"notes": ["With the Cu on Nb, a check fails. The crystal itself has a lower form, into which the defect lets it relax. With the atom put back, the supercell of 72 atoms relaxes to 12 meV per atom under the crystal, or 0.90 eV in all. There Nb has moved furthest, by 0.22 Å, and to within 0.1 Å the space group is P-1. With the Cu on Ti, a check fails. The crystal itself has a lower form, into which the defect lets it relax. With the atom put back, the supercell of 72 atoms relaxes to 8 meV per atom under the crystal, or 0.55 eV in all. There N has moved furthest, by 0.20 Å, and to within 0.1 Å the space group is R-3. In a metal, so small a gain may come from the sampling of k-points. So the numbers below are only as calculated, and none counts as a value.", "Its heat of solution on Nb is 0.71 eV, counted from fcc Cu (space group Fm-3m). That is for the growth of the host that favours the solute most, with a chemical potential, counted from the element at 0 K, of −1.65 eV for Nb, in equilibrium with N₂ gas at 1000 K and 1 bar and solid TiN from the Materials Project. It would be 0.82 eV on Ti, 2.83 eV on N1 and 2.91 eV on N2, in the growth that favours each. So those differences aren't site preferences. In a growth in which the host is poorest in Nb, the Cu prefers the site of Nb to that of Ti by 0.10 eV. In a growth in which the host is poorest in Ti, the Cu prefers the site of Nb to that of Ti by 0.10 eV. In a growth in which the host is poorest in N, the Cu prefers the site of Nb to that of Ti by 0.10 eV. None of the compounds of Cu that were calculated would form first in that growth, so the heat at saturation is the same. The higher that is, the less dissolves. The host lies 178 meV per atom above its competing phases, which set the chemical potentials. Its own atoms' are on average that much higher, and one element's may be several times that, which would shift the heats.", "Relaxing moves the nearest atoms: 6 N by 0.02 Å outwards on average. By the cell's stress and the host's bulk modulus, each atom of Cu would shrink the crystal by 1.4 Å³, or 14% of a mean atom's volume. The Cu has next to no moment.", "With the Cu on N1, a check fails. The crystal itself has a lower form, into which the defect lets it relax. With the atom put back, the supercell of 72 atoms relaxes to 15 meV per atom under the crystal, or 1.07 eV in all. There N has moved furthest, by 0.25 Å, and to within 0.1 Å the space group is R-3. The electrons or holes that it frees crowd the bands of so small a supercell, which can make its energy far too high. With the Cu on N2, a check fails. The crystal itself has a lower form, into which the defect lets it relax. With the atom put back, the supercell of 72 atoms relaxes to 13 meV per atom under the crystal, or 0.96 eV in all. There N has moved furthest, by 0.23 Å, and to within 0.1 Å the space group is P-1. That bears on no value, but does on any figure above for that site or pair."]}, "run_times": {"this_property": ["Choice of a supercell: 3 s on 16 vCPUs (AMD EPYC).", "r²SCAN single point, 15 runs: from 25 s (8 atoms, 1,944 k-points) to 4.1 min (72 atoms, 6×6×6 k-mesh) on 16 vCPUs, summing to 23 min.", "r²SCAN relaxation in a fixed cell, 8 runs (72 atoms, 3×3×3 k-mesh): from 33 s (7 steps) to 1.9 min (11 steps) on 16 vCPUs (AMD EPYC), summing to 8.7 min.", "Together these used 8.4 vCPU-hours.", "Its runs, timed or not, include those on the perfect crystal, but not any shared ones behind its elements' energies and its competing phases."]}}